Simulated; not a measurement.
{"formula": "Y6CrO12", "space_group": "R-3", "property": "relaxed structure and formation energy", "method": {"name": "r²SCAN", "program": "dft", "known_error": "On oxides and halides in our tests, it missed measured formation enthalpies by 0.07 eV per atom and volumes by 1% on average. Its competing phases and elements may have used any of our builds. Put on one zero, their energies agreed within 0.13 meV per atom in nine of ten, but about one magnetic run in fifty ended in another state."}, "notes": ["A learned potential took the relaxation's first steps, and DFT finished it. No distortion of lower symmetry was looked for, except any that an order of spins or orbitals brings, so the crystal may be unstable against one.", "The hull is built from a list of measured and predicted phases of these elements, in the same method. Most of those were relaxed by a learned potential and then loosely by DFT, which in a few left the potential's cell as it was.", "In our tests the cohesive energies of 22 transition metals missed by 0.4 eV per atom on average, and a compound carries its elements' errors in proportion.", "A label such as O1 counts that element's sites, in the structure's order.", "Our list of phases has no other structure of this formula, so none was compared."], "structure": {"cell": {"a": 9.651, "c": 9.282}, "sites": [["Y", "18f", 0.0459, 0.2577, 0.6455], ["Cr", "3a", 0, 0, 0], ["O", "18f", 0.0339, 0.2252, 0.4019], ["O", "18f", 0.041, 0.178, 0.8907]], "relaxed_in": "r²SCAN", "before_relaxation": {"source": "a guess, made by putting other elements into another crystal's structure, and relaxing or resizing it with learned potentials", "space_group": "R-3", "cell": {"a": 9.657, "c": 9.268}, "sites": [["Y", "18f", 0.0459, 0.2575, 0.6458], ["Cr", "3a", 0, 0, 0], ["O", "18f", 0.0338, 0.2252, 0.4017], ["O", "18f", 0.0402, 0.1783, 0.8907]]}}, "values": {"formation_energy_eV_per_atom": -3.374, "energy_above_hull_meV_per_atom": 88, "cohesive_energy_eV_per_atom": 6.65, "band_gap_eV": 0.95, "gap_is_direct": false, "least_direct_gap_eV": 1.02, "density_g_per_cm3": 5.17, "volume_Å3_per_atom": 13.14, "magnetic_order": "none", "dimensions_of_bonding": 3, "is_polar": false, "nearest_neighbours_Å": {"Cr–O": 1.86, "Y–O": 2.17}, "neighbours": {"Y": "7 O at 2.17 to 2.61 Å", "Cr": "6 O at 1.86 Å [CrO₆ octahedron, angles 87 to 93°]", "O1": "4 Y at 2.17 to 2.28 Å", "O2": "1 Cr at 1.86 Å and 3 Y (1 at 2.39, 1 at 2.43 and 1 at 2.61 Å)"}, "shortest_distances_of_other_pairs_Å": {"Y–Cr": 3.52, "Y–Y": 3.53}, "lowest_mixture_of_other_formulas": [{"formula": "Y2O3", "space_group": "Ia-3", "share_of_atoms": 0.526, "formation_energy_eV_per_atom": -3.871, "structure_is_from": "the Materials Project"}, {"formula": "Y2CrO6", "space_group": "C2/c", "share_of_atoms": 0.474, "formation_energy_eV_per_atom": -3.007, "structure_is_by_analogy": true}], "energy_above_that_mixture_meV_per_atom": 88}, "notes_on_the_results": {"notes": ["Through its 7 O, Y shares edges with 8 Y and 1 Cr, and corners with 2 Y and 1 Cr. Through its 6 O, Cr shares edges with 6 Y, and corners with 6 Y.", "The formation energy is relative to hcp Y (ferromagnetic in r²SCAN, unlike the real metal; the moments lower that metal by about 40 meV per Y atom), antiferromagnetic bcc Cr and O₂ molecules.", "The relaxed crystal is itself among the listed phases, one built by analogy with a form of Y₆WO₁₂.", "No lower state came from starting with parallel spins.", "The band gap is indirect, from a point near k = (0.01, 0.4, 0.22) to the zone-boundary point k = (0.5, 0.5, 0). The least direct gap lies at a point near k = (0.36, 0.52, 0.04). Here k is in the reciprocal axes of the conventional cell.", "At its size, the gap in r²SCAN is typically 20 to 40% too narrow, by our tests, and can be under half the real one."]}, "run_times": {"relaxation_and_ground_state": ["The learned potential PET-OMat, first guess at the structure, which DFT may not use (19 atoms): 12 s on 4 vCPUs (AMD EPYC).", "r²SCAN single point, 4 runs (19 atoms): from 8 s (54 k-points, light settings) to 20 s (54 k-points, spin-polarised) on 4 vCPUs (AMD EPYC), summing to 59 s.", "r²SCAN relaxation (19 atoms, 100 k-points, 6 steps): 10 s on 16 vCPUs (AMD EPYC).", "r²SCAN single point with band energies, 3 runs (19 atoms, 100 k-points): from 7 s (bands at 38 k-points) to 10 s (bands at 109 k-points) on 16 vCPUs (AMD EPYC), summing to 26 s.", "Together these used 14 vCPU-minutes."]}}